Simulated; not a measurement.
{"formula": "Pb4BiO4(PO4)", "space_group": "P-1", "property": "orbital make-up of the electronic states", "method": {"name": "r²SCAN+rVV10, with Löwdin's projections of the states", "program": "our DFT code", "known_error": "In our tests on 61 crystals, our DFT code and VASP agreed within 0.05 eV on a centre and 1 point on a share nine times in ten, but another choice of orbitals often changes a share by 10 to 60% of itself, and typically moves a centre by 0.1 eV, or by 0.3 for an early metal's d and 0.7 for a metal's p."}, "notes": ["Our DFT code projects the states on free atoms' orbitals, made orthogonal by Löwdin's method, and our own script averages over energy, so counts and shares are approximate.", "A shell's centre is the mean energy of the middle 80% of its filled states, over all its element's atoms, and its marks are the means around their 10% and 90% points. Its count includes its share of the bonds, so a formally empty shell has one too.", "What a shell has below the lowest energy that is counted, as in the 2s bands of N, O and F, is left out, so its count can be short.", "Energies are from the valence-band top, and states are counted down to −12 eV, or −17 for Pb 6s and Bi 6s. A shell may have gaps between its marks, so its centre is a mean and needn't be a level. Weight in a distant band can pull a mark far out, and the centre too.", "The shares of the highest filled and the lowest empty state are means over any states that are degenerate with them. Those within 0.3 eV can differ, since a flatter band nearby can outweigh that state.", "The rest of the states lies in shells that aren't named, such as most elements' outer s, or in no orbital, as between the atoms.", "These states are calculated without spin–orbit coupling, which would split Bi 6p and Pb 6p.", "The remaining notes are on the crystal's structure and ground state.", "Without spin–orbit coupling, a wide gap in r²SCAN+rVV10 of an oxide of Bi is typically within about 10% of the measured edge of absorption.", "With spin–orbit coupling a gap in r²SCAN+rVV10 is usually too narrow, so it needn't be nearer the real one than the gap without."], "values": {"filled_shells": {"Pb 6s": {"electrons_per_atom": 1.7, "centre_eV": -5.61, "lower_mark_eV": -7.7, "upper_mark_eV": -0.6}, "Pb 6p": {"electrons_per_atom": 1.1, "centre_eV": -2.76, "lower_mark_eV": -5.7, "upper_mark_eV": -0.7}, "Bi 6s": {"electrons_per_atom": 1.7, "centre_eV": -8.31, "lower_mark_eV": -10.0, "upper_mark_eV": -1.3}, "Bi 6p": {"electrons_per_atom": 1.4, "centre_eV": -3.6, "lower_mark_eV": -6.9, "upper_mark_eV": -1.3}, "P 3p": {"electrons_per_atom": 1.1, "centre_eV": -5.54, "lower_mark_eV": -6.7, "upper_mark_eV": -3.6}, "O 2p": {"electrons_per_atom": 5.0, "centre_eV": -2.84, "lower_mark_eV": -6.5, "upper_mark_eV": -0.9}}, "shares_within_0.3_eV_of_the_valence_band_top_percent": {"O 2p": 63, "Pb 6s": 23, "Pb 6p": 11, "Bi 6s": 1, "the rest": 2}, "shares_within_0.3_eV_of_the_conduction_band_bottom_percent": {"Pb 6p": 43, "Bi 6p": 23, "O 2p": 15, "Pb 6s": 3, "Bi 6s": 1, "the rest": 15}, "shares_of_the_highest_filled_state_percent": {"O 2p": 61, "Pb 6s": 28, "Pb 6p": 9, "the rest": 2}, "shares_of_the_lowest_empty_state_percent": {"Pb 6p": 43, "Bi 6p": 25, "O 2p": 13, "Pb 6s": 2, "Bi 6s": 1, "the rest": 16}}, "structure": {"cell": {"a": 6.279, "b": 7.259, "c": 10.778, "alpha": 99.48, "beta": 106.76, "gamma": 90.07}, "sites": [["Pb", "2i", 0.2197, 0.0548, 0.1995], ["Pb", "2i", 0.2229, 0.544, 0.1976], ["Pb", "2i", 0.2652, 0.3817, 0.5265], ["Pb", "2i", 0.2666, 0.8787, 0.5277], ["Bi", "2i", 0.3214, 0.7254, 0.9001], ["P", "2i", 0.2531, 0.2031, 0.8088], ["O", "2i", -0.0092, 0.817, 0.2793], ["O", "2i", 0.0076, 0.3088, 0.2341], ["O", "2i", 0.2936, 0.0529, 0.8988], ["O", "2i", 0.2975, 0.3973, 0.899], ["O", "2i", 0.3491, 0.1039, 0.4173], ["O", "2i", 0.3592, 0.6031, 0.4134], ["O", "2i", 0.4138, 0.1811, 0.7231], ["O", "2i", 0.4977, 0.6924, 0.7634]], "relaxed_in": "r²SCAN+rVV10", "starting_structure": "a measured one from the Crystallography Open Database"}, "ground_state": {"method": "r²SCAN+rVV10", "program": "our DFT code", "energy_above_hull_meV_per_atom": 0, "magnetic_order": "none"}, "run_times": {"this_property": ["Our DFT code, r²SCAN+rVV10 single point with density of states (28 atoms, 48 k-points, 432-point k-mesh for the density of states): 1.8 min on 16 vCPUs (AMD EPYC)."]}}